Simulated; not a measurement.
{"formula": "TaNb2W", "space_group": "P2/m", "property": "optical response and colour of a metal", "method": {"name": "r²SCAN", "program": "dft", "known_error": "In our tests on 21 metals, its reflectance near 633 nm missed the measured one by 4 percentage points in the median, but by 19 to 28 in copper, TiN and AuAl₂, and in an earlier test by 38 in VN."}, "notes": ["The spectrum is that of independent particles, without local fields or spin–orbit coupling. The free electrons' damping isn't calculated, but taken as 0.1 eV. The transitions between bands are smeared by 0.1 eV, and their lifetimes, which would smooth peaks and dips, are left out.", "A reflectance is a flat surface's at normal incidence, and the colour is that of its mirror reflection in daylight. They and ε are means over polarisations. The film is free-standing and has that mean ε, and the sunlight is AM1.5G. The sphere is far smaller than the wavelength, and a value for a range is a mean over photon energy.", "The lowest plasmon is taken as the first energy at which ε₁ rises through zero with an ε₂ under 2, or under 5 if that zero is sharp. The strongest peak of energy loss can lie far higher. Over 8 eV ε₁ often grazes zero, so the plasmon can be many eV wide, and another zero could have counted. Its energy hasn't been tested against measurement."], "caution": "The crystal's structure or ground state is in some doubt; see the notes after the results.", "structure": {"cell": {"a": 2.829, "b": 4.653, "c": 5.373, "beta": 100.77}, "sites": [["Ta", "1a", 0, 0, 0], ["Nb", "2n", 0.2609, 0.5, 0.7464], ["W", "1g", 0.5, 0, 0.5]], "relaxed_in": "r²SCAN", "starting_structure": "a calculated one from the Alexandria database"}, "values": {"unscreened_plasma_energy_of_free_electrons_eV": 7.51, "least_unscreened_plasma_energy_over_polarisations_eV": 7.08, "polarisation_of_plasmon_and_onset": "in the direction in which the crystal conducts best", "lowest_plasmon_eV": 10.35, "interband_onset_eV": null, "reflectance_percent": {"450 nm": 53, "550 nm": 55, "633 nm": 55, "650 nm": 56}, "permittivity_at_633_nm": {"ε1": -1.3, "ε2": 21}, "interband_ε2": {"0.5 eV": 73, "0.75 eV": 29, "1 eV": 14, "1.25 eV": 12, "1.5 eV": 15, "2 eV": 20, "3 eV": 19, "5 eV": 21}, "plasmonic_quality_−ε1/ε2_at_633_nm": 0.06, "colour_CIELAB": {"L*": 79, "a*": 0, "b*": 1, "C*": 1}, "sunlight_absorbed_by_an_opaque_piece_percent": 33, "daylight_through_a_10_nm_film_percent": 21, "width_of_hyperbolic_range_eV": 0.0, "absorption_of_a_small_sphere_in_water_um2_per_um3": {"400 to 700 nm": 13, "700 to 1350 nm": 5.0}, "mean_interband_ε2_from_800_to_2500_nm": 23}, "ground_state": {"method": "r²SCAN", "program": "dft", "energy_above_hull_meV_per_atom": 31, "magnetic_order": "none"}, "notes_on_the_results": {"notes": ["The free electrons' plasma energy is 7.51 eV (8.2 at 16° from c, 7.2 at 27° from a and 7.1 along b). The plasmon is given for light polarised in the direction in which the crystal conducts best. That polarisation's ε₁ first rises through zero at 2.47 eV, but with an ε₂ of 20 that is too damped to count as a plasmon. The lowest zero that is sharp, or has little loss, is the plasmon at 10.35 eV.", "Up to 8 eV, the mean ε₂ of the transitions between bands has local peaks of 20 at 2.1 eV and 22 at 5.2 eV. For light polarised in the direction in which the crystal conducts best, the ε₂ of the transitions between bands is already over 1 at 0.3 eV, the lowest energy that is looked at, so no onset is given. A clear window, in which it stays under 1 just above the plasmon, is looked for only where the plasmon lies under 5 eV.", "The absorption of a small sphere of it in water has no strong, clear peak between 0.5 and 5 eV. The sphere's plasmon needs ε₁ near −3.5 and a small ε₂.", "From 2.20 eV to 3.02 eV, ε₁ is negative for one polarisation and positive for another, and that is the widest of several such stretches. But to count as hyperbolic it has to be larger in size than ε₂ in both, and no such range is 0.05 eV wide. Within that stretch it comes nearest at 2.93 eV, where ε is −0.50 + 21i at 46° from c and 0.54 + 20i at 35° from a.", "The remaining notes are on the crystal's structure and ground state.", "Another structure of this formula, one from OQMD in space group F-43m, lies 11 meV per atom below the crystal."]}, "run_times": {"this_property": ["r²SCAN single point with independent-particle optics (4 atoms, 864 k-points, 70 bands, k·p interpolation between the k-points): 55 s on 4 vCPUs (AMD EPYC)."]}}